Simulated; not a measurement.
{"formula": "CuAu5Al4", "space_group": "Immm", "property": "Mössbauer parameters", "of": {"nucleus": "197Au"}, "method": {"name": "r²SCAN", "program": "dft", "known_error": "Those of linear gold(I) were 11 to 38% too small, and those of square-planar gold(III) up to 1.9 mm/s off, most of all where the measured one is near zero."}, "notes": ["Spin–orbit coupling is left out, which can move the gradients at and beside Au. In our tests it moved some heavy elements' by next to nothing, and Bi's in Bi₂Se₃ by over half.", "The line was fitted to shifts from −1.47 to +2.45 mm/s, so one outside that range may be further off."], "caution": "Some of these results are doubtful; see the notes after them.", "values": {"sites": {"Au1": {"isomer_shift_mm_per_s": null, "quadrupole_splitting_mm_per_s": -1.4, "Vzz_1e21_V_per_m2": -12.7, "asymmetry": 0.47, "Vzz_axis": "along a"}, "Au2": {"isomer_shift_mm_per_s": null, "quadrupole_splitting_mm_per_s": -1.16, "Vzz_1e21_V_per_m2": -10.3, "asymmetry": 0.65, "Vzz_axis": "towards a neighbouring Au"}}}, "structure": {"cell": {"a": 4.101, "b": 7.811, "c": 10.418}, "sites": [["Cu", "2a", 0, 0, 0], ["Au", "2c", 0.5, 0.5, 0], ["Au", "8l", 0, 0.3158, 0.3463], ["Al", "4g", 0, 0.309, 0], ["Al", "4i", 0, 0, 0.2457]], "relaxed_in": "r²SCAN", "starting_structure": "a calculated one from the Alexandria database"}, "ground_state": {"method": "r²SCAN", "program": "dft", "energy_above_hull_meV_per_atom": 79, "magnetic_order": "none"}, "notes_on_the_results": {"notes": ["The parameters are for atoms at rest. Velocities are for the γ ray of 77.3 keV. The splitting has the sign of eQVzz, for the ground level's tabulated quadrupole moment Q of +547 mb (Stone, IAEA, INDC(NDS)-0833, 2021). A site's number counts its element's sites in the structure's order.", "At Au1 the isomer shift comes out as +4.08 mm/s.", "At Au1, a coarser mesh of k-points changes the quadrupole splitting by 0.08 mm/s.", "At Au2 the isomer shift comes out as +2.00 mm/s.", "By Löwdin's projections in the DFT code, Au1's d orbitals hold 9.56 electrons, and dxy + dx²−y² − (dxz + dyz)/2 − dz² is +0.03, with z along the axis of Vzz; Au2's d orbitals hold 9.64 electrons, and dxy + dx²−y² − (dxz + dyz)/2 − dz² is +0.02, with z along the axis of Vzz. These counts move charge from anions to cations, so they compare only between sites with like neighbours, and to about 0.03 electron. A positive imbalance makes Vzz more positive, but uneven p orbitals, which aren't counted, often outweigh it.", "The isomer shift is against a source in Pt, from the density at the nucleus by a straight line that is fitted to the measured shifts of 12 sites. It misses those by nearly a fifth of their range, so the shift isn't given as a value."]}, "run_times": {"this_property": ["r²SCAN single point with electric field gradients (10 atoms, 2,400 k-points): 3.5 min on 4 vCPUs (Intel Xeon).", "r²SCAN single point with electric field gradients on a coarser k-mesh as a check (10 atoms, 1,080 k-points): 77 s on 4 vCPUs (Intel Xeon).", "r²SCAN single point (10 atoms, 540 k-points): 29 s on 4 vCPUs (AMD EPYC).", "Together these used 21 vCPU-minutes."]}}